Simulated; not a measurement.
{"formula": "ZrSnTe4", "space_group": "Cmc2_1", "property": "electronic permittivity and Born charges", "method": {"name": "HSE06 perturbation theory, with the ions held, on the structure from r²SCAN+rVV10", "program": "dft", "known_error": "In our tests of HSE06 on 19 crystals without moments, the electronic permittivity was typically 2% from the measured one, and at worst 35% too low."}, "notes": ["The structure's stability wasn't tested in HSE06.", "The values leave out spin–orbit coupling."], "caution": "Some of these results are doubtful; see the notes after them.", "values": {"electronic_permittivity": null, "refractive_index": null, "principal_refractive_indices": null, "birefringence": null, "reflectance_below_the_gap": null, "electronic_polarisability_Å3_per_formula_unit": null, "electronic_permittivity_tensor": null, "born_charges_e": null}, "structure": {"cell": {"a": 4.075, "b": 16.439, "c": 11.46}, "sites": [["Zr", "4a", 0, 0.1497, 0], ["Sn", "4a", 0, 0.2754, 0.1899], ["Te", "4a", 0, 0.1099, 0.7364], ["Te", "4a", 0, 0.2256, 0.4306], ["Te", "4a", 0, 0.4, 0.6811], ["Te", "4a", 0, 0.4821, 0.4737]], "relaxed_in": "r²SCAN+rVV10", "starting_structure": "a calculated one, made by putting other elements into a structure from the Materials Project or the Crystallography Open Database and relaxing it with the learned potential PET-OMat"}, "ground_state": {"method": "r²SCAN+rVV10", "program": "dft", "energy_above_hull_meV_per_atom": 5, "magnetic_order": "none"}, "notes_on_the_results": {"notes": ["The numbers that follow are only as calculated, and are too unsure to count as results. The response to a field didn't converge with the k-points of our usual mesh, and no finer one was run.", "Electronic permittivity ε∞, with the ions held: 11.89 along a, 8.13 along b and 12.28 along c, with a mean of 10.77. Well below the gap and above the vibrations, the mean gives a refractive index of 3.281, and the birefringence is 0.653. Light that passes straight through the layers has indices of 3.448 and 3.504, which differ by 0.056.", "Born charges in e, as means over directions: Zr +2.25 (principal values +0.74, +2.03 and +3.97), Sn +2.79 (principal values +1.56, +3.40 and +3.41), Te1 −1.49 (principal values −2.21, −1.65 and −0.62), Te2 −2.28 (principal values −3.28, −2.61 and −0.93), Te3 −0.92 (principal values −1.68, −1.02 and −0.06), Te4 −0.35 (principal values −1.52, −0.25 and +0.72).", "Where the gap without exact exchange is narrow or closed, as it is here, HSE06's electronic permittivity can be far off.", "The remaining notes are on the crystal's structure and ground state.", "In r²SCAN+rVV10, a gap as narrow as this crystal's is often half the real one, or less."]}, "run_times": {"this_property": ["HSE06 single point (12 atoms, 24 k-points): 78 s on 16 vCPUs (Intel Xeon).", "HSE06 DFPT permittivity and Born charges with their ground state (12 atoms, 24 k-points): 22 min on 32 vCPUs (Intel Xeon).", "Together these used 12 vCPU-hours."]}}